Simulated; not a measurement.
{"defect": "a dangling bond on O, backed by one Si", "passivant": "Cl in place of the O", "place": "5.8 Å into the amorphous SiO₂ from interface 1, Si(110) under SiO₂", "stack": "SiO₂ on Si(110)", "series": ["one dangling bond's passivants (at H129, a dangling bond on O, backed by one Si) in a stack of SiO₂ on Si(110), by the passivant", "Cl in place of the X (X is the site's own atom), at the dangling bond that H129 leaves in a stack of SiO₂ on Si(110), and in stacks of the same bonding, by the channel's share of Ge"], "model": "The clean cell has 231 atoms and is 10.9 × 11.5 Å in the plane. It repeats 19 Å of Si and 12 Å of amorphous SiO₂, with no vacuum. In the plane the Si has r²SCAN's lattice constant (a = 5.444 Å). The film is one small, fully bonded network of about 2.3 g/cm³, which stands in for the glass. The channel's atoms with one, two and three bonds to O number 10, 1 and 0 at interface 1, and 10, 0 and 0 at interface 2. The cell is one of 48 networks that were annealed by switching bonds under a model of springs, with six H atoms on chosen sorts of site. The learned potential PET-MAD relaxed the lowest, and r²SCAN chose among eight for a low energy, a clean gap, a small field in the channel and a usual density. The cell was aged until 47 anneals and pushes with PET-MAD proposed nothing that r²SCAN put 0.01 eV lower. r²SCAN then relaxed its atoms and its period. A real interface has many local structures, and this is only one.", "method": "Plane-wave PAW DFT in our DFT code, with waves that fade out about a cutoff of 510 eV and end at 561, the one k-point (¼, ¼, ¼) and 0.01 eV of Gaussian smearing. The meta-GGA r²SCAN and the screened hybrid HSE06 each relaxed all the atoms, at a fixed lattice. The learned potential PET-MAD, which knows no charge, relaxed 11 starts of the bare defect and 12 with the passivant, and proposed their forms. Rough neutral single points, and then the relaxed states' orbitals, suggested which charges could be stable with the Fermi level between about -1.6 and 2.7 eV on HSE06's scale below. No charge past ±4 was tried, nor past ±2 in a cell that differs from the clean one only by an O atom or an added H. r²SCAN relaxed the likeliest forms, and any that were built by rule, with the charge 0 or −1 when bare and 0 with the passivant. HSE06 relaxed the lowest of them, and further starts. Each charge's lowest state was then solved again with a free spin and a search for lower electronic states. A charge counts only if it stays at the defect, and its periodic images are removed by this study's own solution of Komsa and Pasquarello's model for layered dielectrics. The single points are only of the charges that HSE06 holds. So small a cell can't show a shallow level. A layer's band edges are calculated apart, in the same functional on a k-mesh, and lined up by the potential at its inner atoms. They are the bulk material's, and lack a thin layer's confinement, though a monolayer's are those of the lone sheet. A crystal's have r²SCAN's shift from spin–orbit coupling, which nothing else has, and a glass's lie in the tails of its bands. No energy has vibrations or temperature.", "known_errors": "Against 10 measured activation energies of H₂'s reaction with dangling bonds and of the H's loss, with zero-point terms, HSE06 was 0.35 eV off on average (16% of their size). That missed our marks, but beat predicting no change between like cases. The others' mean misses were: HISS 0.36 eV (17%), r²SCAN 0.39 eV (18%). At the Si and Ge of a channel, its barriers counted from H₂ in the gas were on average 0.33 eV too low (21%), and its energies to free an H atom 0.48 eV too high (18%). Some of the measured barriers count from H₂ dissolved in the oxide, which could move that first error by 0.1 eV (6%) either way. Those are all in Si, SiGe, SiC or SiO₂, and no other material's, passivant's or step's energy was checked. r²SCAN's anharmonic X–H stretches were on average 2.6% from 12 measured ones, some of them on free surfaces. That failed our check, as it did no better between like cases than predicting no change. Against 10 measured levels of dangling bonds at Si and SiC under SiO₂, HSE06 was 0.58 eV off on average (28% of the gap). That failed our check, as it did no better between like cases than predicting no change. On Si its +1/0 levels were on average 0.31 eV too low (28%), and its 0/−1 levels 0.13 eV too high (12%). On SiC those of a C adatom over a second-layer C, which may not be the measured centre, were 2.01 eV too high (62%). Against 46 measured levels of main-group defects in bulk crystals, placed in the middle of such stacks' channels, HSE06 gave a value for 43, and was 0.13 eV off on average (7% of the gap). That missed our marks, but beat predicting no change between like cases. Against 24 measured levels of transition metals placed likewise, HSE06 was 0.18 eV off on average (13% of the gap). That passed our check. Against 9 measured levels in insulators, which are less surely assigned, HSE06 gave a value for 7, and was 0.54 eV off on average (8% of the insulator's calculated gap), mostly too low. That missed our marks, but beat predicting no change between like cases. Against 36 measured valence offsets at insulators, HSE06 was 0.73 eV off on average (36% of their size), mostly too low. That missed our marks, but beat predicting no change between like cases. HSE06's isotropic hyperfine couplings were a median of 22% from 9 measured ones. That missed our marks, but beat predicting no change between like cases. This stack's HSE06 barrier for holes from Si into amorphous SiO₂, as a mean over its interfaces, is 0.91 eV (20%) under the median of 4 laboratories' measurements. This stack's HSE06 barrier for electrons from the valence edge of Si into amorphous SiO₂, as a mean over its interfaces, is 0.33 eV (8%) under the median of 2 laboratories' measurements. A 4×4 k-mesh moved r²SCAN's formation energies of seven defects by up to 0.03 eV (about 1%) in a stack on Si that is 12 Å wide, and a Si vacancy's by 0.18 eV (about 5%) in one of 11 Å. The search for forms had one round unless the method says two, and it can miss a lower one, above all in a glass. After one round, a harder search put some charge over 0.1 eV lower in r²SCAN in 18 of 70 random defects, by 0.55 eV on average (19% of those formation energies) and up to 1.3. After two, a third round did so in 8 of 50 others, by 0.47 eV on average (23% of those formation energies) and up to 1.0. A state with fewer than two unpaired electrons had our DFT code's light search for lower electronic states, and its standard one lowered none of 180 such states. In 139 defects, VASP's r²SCAN levels on the same structures differed by 0.02 eV on average (0.8% of the first layer's HSE06 gap). In 73 cases drawn at random, a wider search from another seed found a passivated form over 0.1 eV lower in r²SCAN for 21, by up to 3.44 eV (74% of its binding energy). In 69 cases, VASP's r²SCAN binding energy on the same structures differed by 0.03 eV on average (0.5%).", "notes": ["Bare: The defect may have further levels in its own layer's wider gap, since a charge whose orbital lies in the bands of Si can't be kept on it here.", "Bare: At a level outside the gap of Si, one of the two charges would in time give its carrier to those bands. It stays at the defect here, since this thin cell's gap is wider or its own atoms hold it.", "With the passivant: No other charge was run, as no form had an orbital at the defect that could take one in that range. This cell can't show a shallow level.", "With the passivant: The defect may have further levels in its own layer's wider gap, since a charge whose orbital lies in the bands of Si can't be kept on it here."], "conventions": "Edges, levels and orbitals count from each functional's own valence edge of Si, where that layer comes nearest to the bare defect. A built-in field makes that edge vary with depth, which moves any energy that changes the charge. A binding energy is what it takes to remove the passivant, and a reaction energy is negative where passivation gives energy off. An energy at an edge or at mid-gap has the Fermi level there in Si, and each defect in its lowest held charge. Atoms keep their numbers in the clean stack, added ones follow those, and z runs across the layers. Each near atom is at its periodic image nearest the defect, so a bond may cross the cell's edge. An IAO charge is an atom's charge in our DFT code's intrinsic atomic orbitals.", "band_edges_eV": {"HSE06": {"Si": {"valence": 0.0, "conduction": 1.13}, "amorphous SiO₂": {"valence": -3.54, "conduction": 3.93}}, "HISS": {"Si": {"valence": 0.0, "conduction": 1.41}, "amorphous SiO₂": {"valence": -4.03, "conduction": 4.52}}, "TASK": {"Si": {"valence": 0.0, "conduction": 1.0}, "amorphous SiO₂": {"valence": -3.31, "conduction": 5.18}}, "r²SCAN": {"Si": {"valence": 0.0, "conduction": 0.76}, "amorphous SiO₂": {"valence": -2.96, "conduction": 3.4}}, "G₀W₀ from HSE06, in the bulk crystal, on HSE06's scale, with no like correction to the defect's levels": {"known_error": "G₀W₀'s edges aren't shown to be better than the hybrids'. It has no vertex terms or vibrations, its gap of Si is 1.41 eV, or 26% over the 1.12 measured at room temperature, and a start from r²SCAN made seven crystals' gaps 6 to 15% narrower.", "Si": {"valence": -0.55, "conduction": 0.86}}}, "reaction_energy_at_mid-gap_eV": {"exchanging atoms with Cl₂ molecules and O₂ molecules": {"HSE06": -0.38, "HISS": -0.41, "r²SCAN": -0.32}}, "effect on the gap of Si": {"bare, it has the charge −1 across the gap, as a fixed charge or an ionised acceptor; with the passivant, it is neutral across the gap": ["HSE06", "HISS", "r²SCAN"]}, "lowest_held_charges_as_the_Fermi_level_rises_through_that_gap": {"bare": {"HSE06": ["−1"], "HISS": ["−1"], "TASK": ["−1"], "r²SCAN": ["−1"]}, "passivated": {"HSE06": ["0"], "HISS": ["0"], "r²SCAN": ["0"]}}, "charge_transition_levels_eV": {"bare": {"0/−1": {"HSE06": -0.41, "HISS": -0.14, "TASK": -0.36}}, "passivated": "No deep level was found."}, "agreement_of_the_functionals": {"all_give_the_reaction_with_the_elements_one_sign": true, "all_give_one_effect_on_the_gap": true}, "bare_at_mid-gap_in_HSE06": [{"charge": "−1", "net_spin_moment_mu_B": 0, "atoms": [{"atom": "O128", "bonds_angstrom": {"Si140": 1.585, "Si134": 1.802}, "bond_angles_degrees": [131.8], "iao_charge": -0.94, "iao_charge_in_the_clean_stack": -0.86}], "new_bonds_angstrom": {"O128–Si134": 1.8}, "largest_move_of_a_host_atom_angstrom": {"within 5 Å": 1.31, "beyond": 0.43}, "localised_orbitals": [{"eV": -2.41, "spin": "both", "filling": 1.0, "share_on_the_near_atoms": 0.63, "largest_shares": {"O181": 0.25, "O128": 0.21, "O178": 0.05}}], "included_correction_for_periodic_images_eV": 0.12}], "passivated_in_HSE06": [{"charge": "0", "net_spin_moment_mu_B": 0, "atoms": [{"atom": "Cl232", "bonds_angstrom": {"Si140": 2.029}, "iao_charge": -0.29}], "new_bonds_angstrom": {"Si140–Cl232": 2.03}, "largest_move_of_a_host_atom_angstrom": {"within 5 Å": 0.07, "beyond": 0.06}, "included_correction_for_periodic_images_eV": 0.0, "near_atoms_angstrom": {"Cl232": [0.0, 0.0, 0.0], "Si140": [1.99, 0.37, 0.12], "O167": [2.24, 1.87, -0.42], "O215": [2.46, 0.13, 1.65], "O160": [2.78, -0.61, -0.88], "O225": [-1.07, -2.84, 1.33], "O163": [-2.94, -1.07, -1.21], "O187": [0.57, -1.62, 3.04], "Si156": [1.61, 2.61, -1.72], "O191": [0.24, 3.3, -1.22], "O178": [1.54, -3.01, 1.01], "Si134": [0.35, -2.9, 2.09], "O222": [1.48, 1.54, -2.92], "O190": [-2.32, 2.88, -1.08], "O204": [-3.73, 0.0, 1.1], "O228": [0.6, -0.65, -3.92], "Si138": [-1.15, 3.9, -0.68]}}], "run_times": ["r²SCAN relaxation in our DFT code, 7 runs (230 to 231 atoms): 48 to 351 s each on 16 vCPUs (AMD EPYC).", "search of the defect's forms with the learned potential PET-MAD, 2 runs (230 atoms): 170 to 220 s each on 16 vCPUs (AMD EPYC).", "r²SCAN single point with a search for lower states in our DFT code, 2 runs (230 to 231 atoms): 83 to 91 s each on 16 vCPUs (AMD EPYC).", "r²SCAN rough single points on the proposed forms in our DFT code, 2 runs (230 atoms): 58 to 71 s each on 16 vCPUs (AMD EPYC, AMD EPYC 9755).", "HSE06 relaxation in our DFT code, 2 runs (230 to 231 atoms): 191 to 241 s each on 16 vCPUs (AMD EPYC).", "HSE06 single point with a search for lower states in our DFT code, 2 runs (230 to 231 atoms): 30 to 36 s each on one H100.", "HSE06 relaxation in our DFT code, 3 runs (230 atoms): 13 to 44 s each on one H100.", "HSE06 relaxation in our DFT code (230 atoms): 24 s on one H200.", "HSE06 single point with a search for lower states in our DFT code, 2 runs (230 atoms): 37 to 60 s each on one H200.", "HISS single point with a search for lower states in our DFT code, 2 runs (230 atoms): 58 to 75 s each on one H200.", "HISS single point with a search for lower states in our DFT code, 2 runs (230 to 231 atoms): 46 to 59 s each on one H100.", "TASK single point with a search for lower states in our DFT code, 3 runs (230 to 231 atoms): 82 to 562 s each on 16 vCPUs (AMD EPYC, Intel Xeon).", "r²SCAN relaxation in our DFT code, 2 runs (230 atoms): 10 to 15 s each on one H100.", "r²SCAN single point with a search for lower states in our DFT code (230 atoms): 11 s on one H100."]}